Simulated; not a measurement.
{"formula": "CdSnAs2", "space_group": "I-42d", "property": "sound speeds, the Debye temperature, and rough estimates of the thermal conductivity", "method": {"name": "Christoffel's equation for sound, starting from the crystal as relaxed in PBEsol", "program": "dft", "run_in": "PBEsol", "by_quantity": ["Debye temperature, longitudinal speed of sound, transverse speed of sound: PBEsol, from the elastic constants"], "in_general": "The elastic constants, from strained cells in the ground state's own method, give the speeds and the Debye temperature. Cahill's model gives the conductivity of a glass, and Slack's formula a rough one for the crystal, with no scattering calculated and the anharmonicity guessed from Poisson's ratio. In our test on 51 measured crystals, with r²SCAN's elastic constants, Slack's was typically off by a factor of 2.6, either way. The ground state's own program gives the stresses. Our own scripts fit the elastic constants to them, and apply the published formulas."}, "structure": {"cell": {"a": 6.109, "c": 11.988}, "sites": [["Cd", "4a", 0, 0, 0], ["Sn", "4b", 0, 0, 0.5], ["As", "8d", 0.2511, 0.25, 0.125]], "relaxed_in": "PBEsol", "starting_structure": "a calculated one from the Materials Project"}, "values": {"longitudinal_sound_speed_of_a_polycrystal_in_km/s": 3.92, "shear_sound_speed_of_a_polycrystal_in_km/s": 2.07, "Debye_mean_of_the_sound_speeds_in_km/s": 2.29, "highest_sound_speed_in_any_direction_in_km/s": 4.17, "lowest_sound_speed_in_any_direction_in_km/s": 1.64, "acoustic_impedance_of_a_polycrystal_in_MRayl": 22.2, "Debye_temperature_from_the_elastic_constants_in_K": 225, "least_lattice_thermal_conductivity_at_300_K_by_Cahill's_model_in_W/(m_K)": 0.47, "lattice_thermal_conductivity_at_300_K_by_Slack's_formula_in_W/(m_K)": 2.6}, "notes_on_the_results": {"notes": ["Sound, from the elastic constants by the DFT code's PBEsol: in a polycrystal 3.92 km/s lengthwise and 2.07 in shear, from a bulk modulus of 54.6 GPa, a shear modulus of 24.2 GPa and a density of 5.66 g/cm³. Its acoustic impedance is 22.2 MRayl.", "The three waves' speeds in km/s are 3.65, 2.42 and 2.40 along a; 3.61, 2.42 and 2.42 along c. Over all directions they range from 1.64 to 4.17.", "Debye temperature: 225 K, from a mean speed of 2.29 km/s, which is over the single crystal's directions and weights the slowest waves most.", "Cahill's model gives 0.47 W/(m K) at 300 K for the conductivity that its lattice would have as a glass, which is roughly the least that it could have.", "Slack's formula gives 2.6 W/(m K) at 300 K, for 8 atoms in the primitive cell and a Grüneisen parameter of 1.82, which is only guessed from Poisson's ratio, 0.31. No scattering of phonons was calculated."]}, "run_times": {"this_calculation": ["PBEsol relaxation in a fixed cell for the elastic constants, 4 runs (8 atoms, 11×11×11 k-mesh): from 57 s (6 steps) to 2.1 min (5 steps) on 16 vCPUs, summing to 6.0 min."]}}